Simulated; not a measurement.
{"formula": "Nd2NiMnO6", "space_group": "P2_1/c", "property": "phonon spectrum", "method": {"name": "harmonic phonons by finite displacements in r²SCAN+U", "program": "Our DFT code for the forces and phonopy 4.13 for the interpolation, with our own scripts for the force constants and sums", "known_error": "In our tests of r²SCAN on magnetic insulators, mostly with a U, the highest optical frequency at Γ, without any longitudinal shift, was typically 1% from the measured one and at worst 35% (17 crystals), and the entropy, which lacks the spins' part, up to 22% too low (4)."}, "notes": ["The force constants are from frozen waves at 8 distinct wavevectors, on a superlattice that is at least 10 Å across.", "The LO–TO splitting is from Born charges and ε∞ found by perturbation theory in our DFT code with PBEsol+U, on the crystal as relaxed in PBEsol+U, with a U of 3.9 eV on Mn and 6.2 eV on Ni, so the longitudinal modes and the highest frequency are less sure than the rest.", "The optical frequencies at Γ are without the shift of the longitudinal modes.", "The sums over the modes are given whether or not the crystal survives to each temperature, and leave out anharmonicity, thermal expansion and the spins' part.", "The sums also lack the part of the 4f electrons that are held in the core.", "An instability between the calculated wavevectors could be missed, as could a weak one to a uniform strain.", "The Debye temperature is that of a Debye spectrum with the same mean frequency, and can lie far from the usual one, which rests on the sound waves.", "The dispersion's lines are in the reciprocal axes of the conventional cell, and run from Γ up to the wave that doubles the primitive cell. A point with * is interpolated, which is least sure for the lowest branches, and can make a real mode imaginary. At ζ = 0 the longitudinal modes have their shift for that direction.", "Wavevectors q are in the reciprocal axes of the conventional cell.", "Our tests of these vibrations against measurement had no crystal with a partly filled 4f shell in the core.", "The remaining notes are on the crystal's structure and ground state.", "Nd is calculated as trivalent, with its 4f electrons held in the core, so their moment and levels are left out. Its PAW file is pslibrary's, regenerated with an added f projector that was set by agreement with VASP.", "In our tests on oxides, the gap in r²SCAN with a U missed measured ones by 0.5 eV on average, and was about as often too wide as too narrow.", "r²SCAN+U can choose the wrong magnetic order, or give one to a crystal that really has none."], "structure": {"cell": {"a": 5.414, "b": 5.501, "c": 9.401, "beta": 125.2}, "sites": [["Nd", "4e", 0.2392, 0.0467, 0.7495], ["Ni", "2a", 0, 0, 0], ["Mn", "2d", 0.5, 0, 0.5], ["O", "4e", 0.1792, 0.2037, 0.4586], ["O", "4e", 0.2549, 0.7202, 0.457], ["O", "4e", 0.3373, 0.0168, 0.2586]], "relaxed_in": "r²SCAN+U (U = 2.4 eV on Ni and 1.7 eV on Mn)", "starting_structure": "a calculated one from the Materials Project"}, "values": {"has_imaginary_modes": false, "highest_frequency_cm-1": 674, "optical_frequencies_at_gamma_cm-1": [92, 96, 106, 129, 132, 146, 147, 156, 172, 178, 179, 182, 186, 187, 203, 220, 230, 235, 268, 276, 277, 281, 281, 287, 290, 319, 322, 336, 338, 349, 359, 366, 395, 401, 404, 414, 429, 443, 450, 455, 460, 463, 463, 500, 503, 511, 517, 519, 539, 547, 557, 563, 570, 580, 608, 635, 650], "highest_longitudinal_frequency_at_gamma_cm-1": 653, "frequencies_at_zone_boundary_cm-1": {"q = (0, 0, 1/2)": [69, 69, 72, 72, 119, 119, 121, 121, 143, 143, 146, 146, 175, 175, 181, 181, 219, 219, 229, 229, 250, 250, 273, 273, 282, 282, 294, 294, 316, 316, 344, 344, 349, 349, 380, 380, 403, 403, 431, 431, 450, 450, 461, 461, 489, 489, 494, 494, 513, 513, 541, 541, 543, 543, 565, 565, 644, 644, 653, 653], "q = (1/2, 1/2, 1/2)": [70, 70, 87, 87, 107, 107, 121, 121, 122, 122, 148, 148, 182, 182, 195, 195, 220, 220, 238, 238, 265, 265, 271, 271, 275, 275, 290, 290, 326, 326, 342, 342, 368, 368, 382, 382, 403, 403, 414, 414, 438, 438, 455, 455, 501, 501, 505, 505, 524, 524, 551, 551, 560, 560, 578, 578, 604, 604, 638, 638], "q = (1/2, 1/2, 0)": [79, 79, 84, 84, 101, 101, 111, 111, 133, 133, 137, 137, 204, 204, 207, 207, 237, 237, 242, 242, 245, 245, 250, 250, 278, 278, 281, 281, 319, 319, 354, 354, 365, 365, 386, 386, 394, 394, 428, 428, 437, 437, 451, 451, 498, 498, 507, 507, 530, 530, 539, 539, 556, 556, 568, 568, 633, 633, 641, 641], "q = (0, 1/2, 1/2)": [85, 85, 87, 87, 103, 103, 111, 111, 131, 131, 140, 140, 209, 209, 217, 217, 226, 226, 230, 230, 241, 241, 260, 260, 269, 269, 290, 290, 319, 319, 335, 335, 362, 362, 389, 389, 415, 415, 426, 426, 447, 447, 450, 450, 501, 501, 503, 503, 516, 516, 527, 527, 545, 545, 550, 550, 648, 648, 671, 671], "q = (1/2, 0, 1/2)": [86, 86, 91, 91, 100, 100, 121, 121, 133, 133, 142, 142, 189, 189, 213, 213, 222, 222, 228, 228, 249, 249, 252, 252, 273, 273, 287, 287, 317, 317, 339, 339, 353, 353, 388, 388, 405, 405, 428, 428, 435, 435, 450, 450, 500, 500, 510, 510, 522, 522, 540, 540, 546, 546, 566, 566, 646, 646, 657, 657], "q = (0, 1/2, 0)": [87, 87, 88, 88, 108, 108, 118, 118, 129, 129, 138, 138, 183, 183, 218, 218, 225, 225, 229, 229, 248, 248, 261, 261, 275, 275, 295, 295, 322, 322, 330, 330, 367, 367, 382, 382, 411, 411, 435, 435, 443, 443, 452, 452, 485, 485, 506, 506, 522, 522, 532, 532, 548, 548, 565, 565, 642, 642, 655, 655], "q = (1/2, 0, 0)": [87, 89, 98, 101, 103, 106, 114, 121, 125, 127, 128, 137, 208, 211, 212, 216, 220, 229, 230, 235, 240, 242, 248, 255, 264, 265, 285, 286, 306, 310, 338, 347, 355, 364, 378, 386, 393, 403, 427, 436, 441, 442, 444, 446, 497, 508, 513, 517, 521, 527, 535, 537, 541, 545, 548, 552, 651, 652, 667, 674]}, "dispersion_cm-1": {"(ζ, 0, 0)": {"ζ = 0": [0, 0, 0, 92, 96, 105, 129, 132, 145, 147, 156, 172, 178, 182, 186, 186, 203, 204, 220, 230, 235, 268, 276, 277, 281, 287, 288, 319, 321, 322, 336, 338, 349, 359, 366, 395, 401, 404, 414, 437, 450, 455, 460, 463, 463, 500, 503, 503, 511, 517, 519, 539, 547, 557, 565, 580, 608, 635, 649, 650], "ζ = 1/4*": [64, 69, 83, 95, 108, 109, 125, 130, 130, 140, 141, 148, 189, 191, 192, 196, 200, 220, 228, 229, 239, 255, 262, 271, 278, 280, 288, 303, 315, 323, 336, 343, 351, 353, 387, 390, 391, 403, 428, 435, 436, 447, 452, 456, 491, 498, 506, 515, 517, 525, 527, 538, 544, 552, 553, 564, 641, 646, 649, 666], "ζ = 1/2": [87, 89, 98, 101, 103, 106, 114, 121, 125, 127, 128, 137, 208, 211, 212, 216, 220, 229, 230, 235, 240, 242, 248, 255, 264, 265, 285, 286, 306, 310, 338, 347, 355, 364, 378, 386, 393, 403, 427, 436, 441, 442, 444, 446, 497, 508, 513, 517, 521, 527, 535, 537, 541, 545, 548, 552, 651, 652, 667, 674]}, "(0, ζ, 0)": {"ζ = 0": [0, 0, 0, 92, 96, 105, 130, 132, 145, 147, 156, 172, 178, 179, 182, 187, 203, 203, 222, 230, 235, 270, 276, 277, 281, 281, 290, 317, 321, 329, 336, 338, 349, 359, 366, 395, 401, 404, 429, 443, 443, 450, 455, 463, 463, 474, 503, 505, 511, 517, 519, 539, 556, 563, 570, 580, 608, 635, 645, 650], "ζ = 1/4*": [52, 53, 65, 94, 107, 110, 121, 126, 138, 142, 143, 150, 178, 189, 195, 199, 210, 213, 228, 233, 242, 260, 266, 270, 274, 288, 292, 306, 318, 326, 332, 341, 351, 368, 378, 380, 396, 419, 430, 442, 444, 447, 452, 460, 472, 479, 504, 506, 516, 517, 522, 540, 552, 560, 563, 574, 628, 639, 642, 658], "ζ = 1/2": [87, 87, 88, 88, 108, 108, 118, 118, 129, 129, 138, 138, 183, 183, 218, 218, 225, 225, 229, 229, 248, 248, 261, 261, 275, 275, 295, 295, 322, 322, 330, 330, 367, 367, 382, 382, 411, 411, 435, 435, 443, 443, 452, 452, 485, 485, 506, 506, 522, 522, 532, 532, 548, 548, 565, 565, 642, 642, 655, 655]}, "(0, 0, ζ)": {"ζ = 0": [0, 0, 0, 92, 96, 105, 129, 132, 145, 147, 156, 172, 179, 182, 183, 186, 203, 207, 220, 230, 235, 268, 276, 277, 281, 281, 287, 319, 321, 324, 336, 338, 349, 361, 366, 395, 404, 404, 414, 442, 450, 455, 460, 461, 463, 481, 500, 503, 511, 517, 519, 539, 547, 557, 570, 580, 608, 635, 650, 653], "ζ = 1/4*": [38, 39, 69, 90, 90, 107, 128, 132, 142, 143, 152, 162, 179, 179, 180, 182, 212, 212, 228, 230, 238, 265, 266, 279, 281, 282, 288, 310, 317, 322, 336, 345, 348, 353, 375, 386, 402, 406, 420, 439, 450, 451, 461, 462, 473, 485, 498, 502, 512, 516, 525, 540, 546, 555, 567, 568, 628, 640, 647, 657], "ζ = 1/2": [69, 69, 72, 72, 119, 119, 121, 121, 143, 143, 146, 146, 175, 175, 181, 181, 219, 219, 229, 229, 250, 250, 273, 273, 282, 282, 294, 294, 316, 316, 344, 344, 349, 349, 380, 380, 403, 403, 431, 431, 450, 450, 461, 461, 489, 489, 494, 494, 513, 513, 541, 541, 543, 543, 565, 565, 644, 644, 653, 653]}}, "density_of_states": {"bin_width_cm-1": 40, "percent_of_modes": [0, 2, 9, 8, 4, 10, 9, 5, 7, 6, 7, 5, 8, 10, 2, 1, 5]}, "mean_frequency_cm-1": 339, "mean_frequency_by_element_cm-1": {"Nd": 136, "Ni": 242, "Mn": 350, "O": 421}, "debye_temperature_of_the_mean_frequency_K": 651, "widest_gap_cm-1": 24, "branch_groups": [{"branches": 56, "range_cm-1": [0, 580], "kinetic_energy_percent": {"O": 58, "Nd": 21, "Ni": 11, "Mn": 10}}, {"branches": 4, "range_cm-1": [604, 674], "kinetic_energy_percent": {"O": 92}}], "zero_point_energy_meV_per_atom": 63.1, "vibrational_free_energy_meV_per_atom": {"50 K": 63, "100 K": 61, "200 K": 53, "298 K": 36, "600 K": -51, "1000 K": -223}, "vibrational_entropy_J_per_K_mol_atoms": {"50 K": 1.2, "100 K": 4.6, "200 K": 12.6, "298 K": 19.7, "600 K": 34.9, "1000 K": 47.1}, "isochoric_heat_capacity_J_per_K_mol_atoms": {"50 K": 2.8, "100 K": 7.7, "200 K": 15.6, "298 K": 19.6, "600 K": 23.3, "1000 K": 24.3}, "isochoric_specific_heat_at_298_K_J_per_g_K": 0.392, "mean_on_site_force_constant_N_per_m": {"Nd": 203, "Ni": 225, "Mn": 461, "O": 185}, "rms_displacement_along_one_axis_at_298_K_Å": {"Nd": 0.067, "Ni": 0.06, "Mn": 0.054, "O": 0.076}, "rms_displacement_along_one_axis_at_0_K_Å": {"Nd": 0.032, "Ni": 0.037, "Mn": 0.033, "O": 0.055}, "rms_displacement_by_axis_at_298_K_Å": {"Nd": {"a": 0.068, "b": 0.069, "c": 0.065}, "Ni": {"a": 0.06, "b": 0.061, "c": 0.059}, "Mn": {"a": 0.054, "b": 0.055, "c": 0.053}, "O": {"a": 0.075, "b": 0.078, "c": 0.075}}}, "ground_state": {"method": "r²SCAN+U", "program": "our DFT code", "energy_above_hull_meV_per_atom": 0, "magnetic_order_without_4f_moments": "ferromagnetic"}, "notes_on_the_results": {"notes": ["The zone's boundary is listed only where a wave doubles the cell. The softest mode there has 72% of its kinetic energy on Nd and 14% on O. Nd moves furthest.", "The forces are those of its calculated ferromagnetic order at 0 K."]}, "run_times": {"this_property": ["Our DFT code, r²SCAN+U single point, 145 runs (spin-polarised): from 21 s (20 atoms, 128 k-points) to 8.5 min (40 atoms, 64 k-points) on 16 vCPUs, summing to 5.0 h.", "Our DFT code, PBEsol+U single point (20 atoms, 36 k-points, spin-polarised): 29 s on 4 vCPUs (AMD EPYC).", "Our DFT code, PBEsol+U single point (20 atoms, 200 k-points, spin-polarised): 31 s on 16 vCPUs (AMD EPYC).", "Our DFT code, PBEsol+U relaxation (20 atoms, 36 k-points, spin-polarised, 7 steps): 54 s on 16 vCPUs (AMD EPYC).", "Our DFT code, PBEsol+U single point with band energies, 3 runs (20 atoms, 200 k-points, spin-polarised): from 30 s (bands at 20 k-points) to 42 s (bands at 98 k-points) on 16 vCPUs (AMD EPYC), summing to 1.8 min.", "Our DFT code, PBEsol+U DFPT permittivity and Born charges with their ground state (20 atoms, 72 k-points, 384-point k-mesh for the field's response in a reduced basis, spin-polarised): 11 min on 16 vCPUs (AMD EPYC).", "phonopy, phonon spectrum and thermal properties from given force constants (20 atoms): 6 s on 4 vCPUs (AMD EPYC).", "phonopy, phonon density of states from given force constants (20 atoms): 3 s on 4 vCPUs (AMD EPYC).", "phonopy, phonon dispersion from given force constants (20 atoms): 1 s on 4 vCPUs (AMD EPYC).", "Together these used 84 vCPU-hours."]}}